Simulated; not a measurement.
{"material": "amorphous Si₆₂Al₁₈P₁₃Mg₇ oxide", "family": "silicate glasses and oxynitrides", "design": {"base": "Si", "second": "Al", "second_percent": 18, "third": "Mg", "third_percent": 7, "fourth": "P", "fourth_percent": 13, "nitrogen": 0}, "nominal_atomic_percent": {"Al": 6.2, "Mg": 2.41, "O": 65.58, "P": 4.48, "Si": 21.34}, "method": "One cell of this glass, which learned potentials quenched from the melt and DFT then relaxed. One cell's values scatter about the glass's. Springs kept the hot anions from pairing. So fast a quench leaves more disorder than a real glass has, and the composition may really crystallise or unmix. VASP then calculated the cells in r²SCAN+rVV10 at one k-point, without spin. A cell counts as relaxed if no force is over 0.15 eV/Å. A learned potential proposes how the ions follow a strain or a field, and directions in which it slides are pinned. That can leave one cell's modulus a fifth too high. The moduli are Voigt's averages, an upper bound. Neighbours are counted within 1.32 times the cation's usual distance to its three nearest anions, and their means are over the cations. The mean bond length averages each kind of bond's median. The formation energy is from the elements' crystals and molecules, whose runs had their own cutoff and k-meshes, with no correction. The electrons' responses are plain r²SCAN's. The spectrum is of independent electrons on a finer mesh, with the empty bands raised by HSE06's shift. Tauc's line is fitted where α is 30,000 to 200,000 per cm, and no gap is given where it ends well below the cells' lowest transitions. The index is at 633 nm, from ε∞ in a finite field, with that spectrum's dispersion.", "check_against_measurements": {"summary": "Against measurements on dense films and bulk glasses of oxides and oxynitrides, this method's mean error, and its root-mean-square error in a change, were: density 1% low and 5% (45 cases); Young's modulus 18% low and 21% (29 cases); index 1% high and 3% (34 cases); dielectric constant κ 3% low and 37% (76 cases); Tauc gap 13% low and 23% (31 cases, and 1 with no value). Over amorphous materials of all sorts, they were 1% high and 2% for 50 bond lengths, and 1% high and 13% for 53 coordination numbers. No formation energy or thermal conductivity was compared.", "properties": {"density": {"bar": "met", "least_change_taken_as_resolved": "12%"}, "Young's modulus": {"bar": "missed, with an error in a change of 21% (23% among films), against a bar of 11% and 64% for predicting no change", "least_change_taken_as_resolved": "26%"}, "refractive index": {"bar": "missed, with an error in a change of 4.1% among films, against a bar of 3.5% and 19% for predicting no change", "least_change_taken_as_resolved": "7%"}, "dielectric constant κ": {"bar": "missed, with an error in a change of 37% (45% among films), against a bar of 15% and 90% for predicting no change", "least_change_taken_as_resolved": "57%"}, "Tauc gap": {"bar": "missed, with an error in a change of 23%, against a bar of 9% and 39% for predicting no change", "least_change_taken_as_resolved": "26%"}, "mean bond length": {"bar": "missed, with an error in a change of 2.7% among films, against a bar of 2% and 22% for predicting no change", "least_change_taken_as_resolved": "4%"}, "mean coordination number": {"bar": "missed, with an error in a change of 13% (15% among films), against a bar of 10% and 69% for predicting no change", "least_change_taken_as_resolved": "17%"}}}, "atoms_in_the_cell": {"Al": 6, "Mg": 2, "O": 63, "P": 4, "Si": 21}, "density_g_per_cm3": 2.271, "youngs_modulus_gpa": 60.61, "mean_coordination": 4.0, "mean_bond_length_angstrom": 1.652, "formation_energy_ev_per_atom": -2.9, "bulk_modulus_gpa": 36.27, "shear_modulus_gpa": 24.81, "failures": [], "structure_from_the_learned_potential": {"cubic_cell_side_angstrom": 11.184, "positions_angstrom": {"Al": [[10.601, 10.159, 4.682], [9.5, 10.196, 7.748], [9.201, 5.801, 10.364], [3.46, 4.578, 10.241], [3.373, 3.116, 6.12], [0.417, 9.307, 10.073]], "Mg": [[10.252, 3.513, 9.568], [6.712, 10.055, 0.836]], "O": [[4.999, 3.311, 9.726], [1.085, 8.199, 6.037], [0.375, 4.932, 2.032], [9.39, 3.051, 7.817], [5.639, 11.15, 10.89], [10.694, 4.822, 5.794], [1.417, 1.22, 8.991], [5.21, 6.964, 2.066], [3.219, 8.155, 4.472], [9.194, 5.051, 0.737], [6.553, 7.795, 8.365], [1.915, 3.936, 6.678], [0.264, 7.707, 10.688], [7.005, 3.969, 4.5], [5.56, 8.929, 3.776], [10.824, 5.371, 9.765], [4.441, 4.12, 5.214], [3.763, 0.525, 9.339], [6.665, 3.37, 7.762], [6.907, 8.7, 10.709], [8.691, 2.48, 5.414], [7.93, 10.606, 2.064], [2.14, 5.737, 10.724], [7.666, 7.712, 3.09], [2.447, 10.828, 7.115], [2.953, 5.406, 2.441], [5.14, 8.843, 6.301], [8.628, 7.275, 9.664], [2.936, 6.439, 6.355], [10.942, 2.132, 10.649], [6.065, 1.23, 8.768], [1.046, 10.725, 4.872], [3.891, 7.821, 8.368], [2.403, 3.163, 10.548], [1.405, 0.837, 0.519], [1.984, 9.864, 9.595], [10.058, 0.97, 1.7], [4.569, 5.15, 0.27], [1.294, 6.418, 4.143], [5.303, 4.454, 2.706], [9.326, 4.103, 3.271], [10.016, 9.37, 6.227], [1.445, 6.878, 8.473], [0.008, 2.289, 5.981], [4.394, 2.45, 7.399], [3.628, 5.202, 8.585], [9.534, 0.178, 4.121], [8.278, 5.242, 6.892], [8.215, 9.579, 8.728], [8.378, 4.491, 9.502], [10.916, 9.234, 8.385], [10.192, 6.952, 7.224], [10.583, 10.544, 10.792], [9.819, 6.634, 2.606], [1.33, 3.844, 4.126], [5.863, 6.301, 4.51], [3.76, 10.635, 4.876], [8.981, 6.755, 4.939], [2.675, 1.694, 5.392], [7.95, 1.905, 2.968], [5.388, 10.044, 8.597], [9.505, 0.616, 7.252], [9.953, 8.759, 3.713]], "P": [[7.582, 8.352, 9.427], [9.113, 7.527, 3.602], [5.426, 2.701, 8.455], [5.218, 0.106, 9.482]], "Si": [[4.46, 5.488, 1.784], [5.184, 8.58, 7.873], [2.141, 7.25, 5.23], [2.348, 11.112, 8.684], [11.041, 8.296, 7.035], [0.737, 3.714, 5.642], [10.939, 0.696, 0.419], [4.399, 9.181, 4.884], [8.238, 3.105, 3.988], [1.548, 5.13, 3.147], [8.823, 0.534, 2.721], [6.034, 7.43, 3.369], [0.932, 6.402, 9.998], [5.581, 4.672, 4.282], [2.402, 0.14, 5.519], [8.094, 4.08, 7.984], [9.717, 2.012, 6.532], [2.976, 6.498, 7.977], [9.954, 5.059, 2.129], [9.581, 5.884, 6.192], [1.478, 1.933, 10.468]]}}, "structure_relaxed_by_dft": {"cubic_cell_side_angstrom": 11.221, "positions_angstrom": {"Al": [[10.632, 10.188, 4.695], [9.547, 10.234, 7.765], [9.232, 5.824, 10.393], [3.466, 4.588, 10.281], [3.382, 3.121, 6.137], [0.415, 9.331, 10.096]], "Mg": [[10.274, 3.531, 9.594], [6.757, 10.128, 0.801]], "O": [[5.01, 3.32, 9.76], [1.088, 8.217, 6.059], [0.374, 4.97, 2.06], [9.408, 3.055, 7.841], [5.654, 11.197, 10.899], [10.735, 4.842, 5.819], [1.418, 1.222, 9.016], [5.233, 6.979, 2.088], [3.238, 8.163, 4.507], [9.247, 5.084, 0.734], [6.58, 7.839, 8.402], [1.927, 3.945, 6.694], [0.271, 7.729, 10.714], [7.03, 3.978, 4.504], [5.574, 8.941, 3.808], [10.852, 5.393, 9.778], [4.454, 4.122, 5.227], [3.765, 0.515, 9.355], [6.681, 3.387, 7.813], [6.967, 8.758, 10.732], [8.733, 2.501, 5.426], [7.96, 10.657, 2.062], [2.124, 5.728, 10.761], [7.688, 7.732, 3.133], [2.436, 10.853, 7.138], [2.964, 5.424, 2.464], [5.16, 8.867, 6.331], [8.646, 7.291, 9.69], [2.947, 6.457, 6.394], [10.976, 2.138, 10.669], [6.055, 1.241, 8.779], [1.041, 10.756, 4.895], [3.912, 7.848, 8.407], [2.422, 3.161, 10.561], [1.404, 0.851, 0.512], [1.979, 9.898, 9.619], [10.096, 0.973, 1.692], [4.562, 5.17, 0.282], [1.308, 6.431, 4.175], [5.314, 4.473, 2.72], [9.357, 4.134, 3.284], [10.056, 9.408, 6.244], [1.462, 6.896, 8.511], [0.009, 2.309, 6.015], [4.408, 2.49, 7.428], [3.644, 5.223, 8.631], [9.579, 0.176, 4.119], [8.312, 5.251, 6.913], [8.269, 9.595, 8.739], [8.412, 4.511, 9.528], [10.955, 9.263, 8.407], [10.226, 6.981, 7.246], [10.631, 10.581, 10.813], [9.83, 6.662, 2.617], [1.331, 3.859, 4.144], [5.878, 6.308, 4.533], [3.76, 10.65, 4.908], [9.028, 6.771, 4.956], [2.692, 1.687, 5.429], [8.001, 1.923, 2.973], [5.403, 10.084, 8.62], [9.543, 0.617, 7.26], [9.969, 8.784, 3.738]], "P": [[7.625, 8.386, 9.45], [9.139, 7.548, 3.625], [5.434, 2.72, 8.487], [5.22, 0.11, 9.496]], "Si": [[4.47, 5.508, 1.8], [5.204, 8.613, 7.907], [2.153, 7.264, 5.266], [2.342, 11.145, 8.707], [11.077, 8.326, 7.052], [0.738, 3.732, 5.663], [10.975, 0.698, 0.409], [4.412, 9.2, 4.915], [8.275, 3.124, 3.998], [1.556, 5.15, 3.168], [8.862, 0.544, 2.723], [6.053, 7.444, 3.398], [0.93, 6.414, 10.027], [5.6, 4.677, 4.299], [2.404, 0.131, 5.542], [8.117, 4.095, 8.01], [9.749, 2.023, 6.55], [2.997, 6.522, 8.018], [9.989, 5.088, 2.14], [9.618, 5.904, 6.218], [1.48, 1.941, 10.495]]}}, "run_times": ["melt and quench on the learned potential PET-MAD-S 1.6 (with VASP's single points, to correct its pressure), 6 runs (96 to 102 atoms): 4,620 to 5,159 s each on 4 vCPUs (AMD EPYC).", "r²SCAN+rVV10 relaxation in VASP, 6 runs (96 to 102 atoms): 209 to 769 s each on 16 vCPUs (AMD EPYC, Intel Xeon).", "r²SCAN response to a field in VASP, 4 runs (98 to 102 atoms): 731 to 1,572 s each on 16 vCPUs (AMD EPYC, Intel Xeon).", "r²SCAN+rVV10 force constants in VASP, 4 runs (98 to 102 atoms): 478 to 1,197 s each on 16 vCPUs (AMD EPYC, Intel Xeon).", "r²SCAN+rVV10 elastic constants in VASP, 6 runs (96 to 102 atoms): 720 to 1,066 s each on 16 vCPUs (AMD EPYC, Intel Xeon).", "HSE06 levels in VASP, 4 runs (98 to 102 atoms): 119 to 147 s each on 16 vCPUs (AMD EPYC, Intel Xeon).", "r²SCAN optical spectrum in VASP, 4 runs (98 to 102 atoms): 397 to 749 s each on 16 vCPUs (AMD EPYC, Intel Xeon).", "r²SCAN response to a field in VASP (again, by damped steps, as the Born charges had missed their sum rule), 2 runs (99 to 102 atoms): 2,316 to 2,461 s each on 16 vCPUs (AMD EPYC)."]}